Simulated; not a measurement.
{"formula": "Ca4OCl6", "space_group": "P6_3mc", "property": "spontaneous polarisation and its reversal", "method": {"name": "r²SCAN, by the Berry phase along a path from a relaxed non-polar structure, at 0 K", "program": "The DFT code, with our own scripts for that structure, the path, the branch and the barrier", "known_error": "In our tests on 22 ferroelectric phases, the polarisation at 0 K was typically 28% from the one measured at finite temperature and usually too high, by half or more in all five with barriers under 5 meV per atom. At worst it was 6.6 times the measured one in SrBi₂Ta₂O₉ and 3.5 times in Sn₂P₂S₆, or 1.9 and 2.3 times other published values, which we took up only after seeing those misses. No measurement tests the barrier or the field."}, "notes": ["The polarisation by this route is the change from the reference, a non-polar structure halfway to the reversed crystal, on the one branch that the Berry phase follows over 7 points of a path from there to the crystal, which are interpolated and not relaxed. It is the charge that this route carries, and one that moves other atoms, or turns whole molecules, can give another size or the opposite sign.", "The reference was relaxed with its symmetry held, and is given with its own axes, origin and order of sites.", "The shifts of the crystal's sites run from the reference to the crystal, and are measured from the mean of the O atoms.", "The reference is the top of the path. Another route could be easier.", "The ideal field comes from the path's steepest slope of the energy against the polarisation, with the whole crystal turning over at once. Real crystals switch at far lower fields, by moving the walls between domains, if they don't break down first.", "Of four far references that were found, DFT was given only the two that a learned potential, PET-OMat, chose after relaxing each itself. No value here is the potential's.", "References were sought only in the crystal's primitive cell. An antipolar order that needs a larger cell wasn't tried, and could lie far lower, even below the crystal.", "Beside a near reference, a far one is taken for the top of the polar well only where a firm path with a low barrier leads to it.", "The remaining notes are on the crystal's structure and ground state.", "The gap of a halide in r²SCAN is typically 25 to 35% too narrow, by our tests."], "caution": "Some of these results are doubtful; see the notes after them.", "structure": {"cell": {"a": 9.055, "c": 6.849}, "sites": [["Ca", "2b", "1/3", "2/3", 0], ["Ca", "6c", 0.1985, 0.8015, 0.4267], ["O", "2b", "1/3", "2/3", 0.3209], ["Cl", "6c", 0.1372, 0.8628, 0.0425], ["Cl", "6c", 0.4635, 0.5365, 0.7178]], "relaxed_in": "r²SCAN", "starting_structure": "a calculated one from the Materials Project"}, "values": {"spontaneous_polarisation_μC_per_cm2": null, "switching_barrier_upper_bound_meV_per_atom": 169, "polar_well_depth_upper_bound_meV_per_atom": 169, "ideal_switching_field_upper_bound_MV_per_cm": 296, "polarisation_by_this_route_μC_per_cm2": 6.1, "its_components_along_the_axes_μC_per_cm2": {"c": -6.1}, "quanta_between_branches_μC_per_cm2": {"c": 22.6}, "shifts_along_the_polarisation_Å": {"Ca1": -1.23, "Ca2": -0.72, "O": 0.0, "Cl1": -1.52, "Cl2": -1.01}, "reference_band_gap_eV": 3.5, "reference_energy_above_the_crystal_meV_per_atom": 169, "reference_structure": {"space_group": "P6_3/mmc", "cell": {"a": 9.096, "c": 6.943}, "sites": [["Ca", "2c", "1/3", "2/3", 0.25], ["Ca", "6h", 0.8016, 0.6032, 0.25], ["O", "2d", "1/3", "2/3", 0.75], ["Cl", "6g", 0.5, 0, 0], ["Cl", "6h", 0.1414, 0.2828, 0.25]]}}, "ground_state": {"method": "r²SCAN", "program": "dft", "energy_above_hull_meV_per_atom": 0, "magnetic_order": "none"}, "notes_on_the_results": {"notes": ["The polarisation is given as this route's and not as the crystal's, since the route carries so little charge for its barrier that a field is unlikely to drive it.", "The path has a gap at every point that was calculated.", "The search went on to far references, which take a large shear, or a shift of over 1.2 Å for some atom or 0.56 Å as a root mean square. Their paths' values are printed only for comparison, since a real crystal may well not switch by so long a route.", "A far one, in space group Cmce, lies 208 meV per atom above the crystal. Its unrelaxed path's barrier is 208 meV per atom, and it carries 39.9 μC/cm².", "A far one, in space group Ccce, lies 67.5 meV per atom above the crystal. Its unrelaxed path's barrier is 313 meV per atom, and it carries 17.4 μC/cm²."]}, "run_times": {"this_property": ["r²SCAN relaxation, 6 runs (22 atoms): from 12 s (24 k-points, 2 steps) to 26 s (24 k-points, 5 steps) on 16 vCPUs (Intel Xeon), summing to 1.8 min.", "r²SCAN single point, 2 runs (22 atoms): 14 s (80 k-points) and 22 s (96 k-points) on 4 vCPUs.", "r²SCAN single point with band energies, 5 runs (22 atoms): from 12 s (24 k-points, bands at 15 k-points) to 29 s (24 k-points, bands at 50 k-points) on 16 vCPUs (Intel Xeon), summing to 94 s.", "r²SCAN single point with band energies, 2 runs (22 atoms): 28 s (36 k-points, bands at 3 k-points) and 42 s (24 k-points, bands at 8 k-points) on 4 vCPUs (Intel Xeon).", "r²SCAN single point with Berry-phase polarisation, 28 runs (22 atoms): from 14 s (45 k-points) to 60 s (36 k-points) on 4 vCPUs, summing to 14 min.", "The learned potential PET-OMat, screening of polarisation-switching paths (22 atoms, 4 paths): 32 s on 4 vCPUs (AMD EPYC).", "Together these used 2.0 vCPU-hours."]}}